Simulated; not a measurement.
{"formula": "Bi4Se3", "space_group": "R-3m", "property": "barrier to an atom's migration", "of": {"atom": "Se", "mechanism": "vacancy", "path": "the easiest"}, "method": {"name": "a search for hops in the learned potential PET-MAD, which gave no path to be calculated in r²SCAN+rVV10", "program": "UPET 0.3.1 and ASE 3.30", "known_error": "Nonmetals' vacancies in metals weren't tested against measurements, but plain r²SCAN missed 15 measured barriers of other vacancies by 0.12 eV on average."}, "notes": ["Within one search, any second potential only recalculates the energies, with no atom moved, and its figures aren't given here.", "The values leave out spin–orbit coupling."], "caution": "Some of these results are doubtful; see the notes after them.", "values": {"barrier_eV": null}, "structure": {"cell": {"a": 4.269, "c": 40.779}, "sites": [["Bi", "6c", 0, 0, 0.1456], ["Bi", "6c", 0, 0, 0.2879], ["Se", "3a", 0, 0, 0], ["Se", "6c", 0, 0, 0.4156]], "relaxed_in": "r²SCAN+rVV10", "starting_structure": "a measured one from the Crystallography Open Database"}, "ground_state": {"method": "r²SCAN+rVV10", "program": "dft", "energy_above_hull_meV_per_atom": 5, "magnetic_order": "none"}, "notes_on_the_results": {"notes": ["No barrier is given, since in the learned potential PET-MAD an atom of Bi leaves its own site and fills the vacancy, which is then no longer one of Se.", "The search ran in the learned potential PET-MAD, in a supercell of 112 atoms that repeats every 16.8 Å, with the crystal's lattice held. The vacancy and its saddles were then relaxed again in a cell of 224 atoms (17.1 Å), whose energies are given.", "The vacancy can rest in several forms. The lowest turned up only along one of the paths, and is at Se2 (1 atom of Bi has moved 2.7 Å). Another, which is 0.63 eV higher, is at Se2. Another, which is 0.98 eV higher, is at Se1.", "Energies are counted from the vacancy's lowest form. The vacancy's lowest hops are one from Se2 to Se2, of 4.27 Å along a, with its saddle at 1.77 eV; one from Se2 to Se1, of 4.16 Å, at 2.64 eV; one from Se1 to Se1, of 4.27 Å along a, at 2.70 eV. Of 4 candidate hops, 3 were followed to a saddle.", "As the potential relaxes them, without DFT, the hops that it followed to a saddle cross the crystal in the ab plane at 1.77 eV, which fails a check and may be far off. That figure doesn't count as a value. Every barrier, place, length and energy here, but the perfect crystal's, comes from structures that the learned potential relaxed and DFT didn't.", "The remaining notes are on the crystal's structure and ground state.", "The ground state's bands, in r²SCAN+rVV10, touch or overlap only slightly, and that functional can close a real gap."]}, "run_times": {"this_property": ["The learned potential PET-MAD, relaxations and nudged elastic bands for a vacancy's hops, then single points of the smaller cell in PET-OMat (111 atoms, at least 3 paths, minima and saddles relaxed again with 223 atoms): 80 min on 16 vCPUs (AMD EPYC)."]}}